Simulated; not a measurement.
{"material": "amorphous SiO₂/largely crystalline HfO₂ with an oxide layer of 50% Dy and 50% Ge", "family": "dipole layers between amorphous silica and largely crystalline hafnia", "design": {"dopant": "Ge", "codopant": "Dy", "share": 50}, "added_cations_1e14_per_cm2": {"Dy": 3.63, "Ge": 3.63}, "method": "Learned potentials made this structure. NEP89 quenched the two films, and PET-MAD relaxed them, and then, with every mass set to 25 u, melted the middle of the stack at 5000 K, held it at 3200 K for 4.5 ps, cooled it to 1400 K in 9 ps and then to 100 K, and relaxed it. r²SCAN in our DFT code at 500 eV (PAW, Γ point, dipole correction) then relaxed it for up to 12 steps, towards 0.12 eV/Å. Atoms tagged 0 stayed where the potentials put them, and those tagged 2 moved as one body. The undoped stacks' and crystalline oxides' values were calculated beforehand in our DFT code, with the same PAW files. A threshold shift is the vacuum step of a blank, which is the same stack with a layer of HfO₂, less this stack's. The learned potential is poor for open 4f shells, so it melted Y in place of Dy, and only the DFT relaxation tells the two apart. There Dy is trivalent, with its 4f electrons held in the core, so their levels are left out of the gap.", "check_against_measurements": "This method missed its check: for six elements, differences between mean shifts were 0.32 V off, where 0.25 was allowed and predicting no change gives 0.44. That supports a large change's direction, and not its size. The other quantities are unchecked. Measured with Dy alone, in other stacks: about −0.25 V from a 1 nm cap, of which an unknown share reached the interface (Van Elshocht et al., Journal of Vacuum Science and Technology B 27, 209, 2009). No measured shift was compared for Ge.", "limits": "There is no silicon channel, gate metal or fixed charge, and the layer was put at the interface by hand. The potentials have no explicit long-range electrostatics. PET-MAD's energies favour large dipoles more than r²SCAN's do, so it probably exaggerates differences between layers. The slab's free faces can set its gap. The melt's height is fixed by an assumed volume for each oxide, which the added thickness mostly repeats.", "note": "This is one small glass. Its step scatters from glass to glass by 0.6 to 1.2 V, depending on the layer, so only the mean of many is a prediction. A state's shares are as our DFT code divides it among the atoms, and another division would give other shares.", "caution": "Some of these results are doubtful; see the notes after them.", "zero_of_the_shifts": "The blank only adds HfO₂ to HfO₂, which should shift nothing, yet its vacuum step lies 0.26 ± 0.05 V from that of the stack with no layer, for an unknown cause. So the zero of these shifts is unsure by about that much, and those from the blank were mostly more negative than the measured ones. This layer's mean shift is negative from the blank and positive from the stack with no layer, so the calculation doesn't show which way it moves a threshold.", "threshold_shift_of_all_cells_V": {"mean": -0.188, "standard_error": 0.068, "cells": 127, "mean_from_the_stack_with_no_layer": 0.074}, "r2SCAN": {"vacuum_step_hafnia_less_silica_eV": -1.665, "slab_gap_eV": 4.333, "highest_filled_state_shares": {"O": 0.96, "Si": 0.01, "Hf": 0.03, "Ge": 0.01, "Dy": 0.0}, "lowest_empty_state_shares": {"O": 0.61, "Si": 0.01, "Hf": 0.19, "Ge": 0.12, "Dy": 0.05}, "threshold_shift_V": 0.172, "largest_force_left_eV_per_angstrom": 0.118, "dopants": {"Dy": {"effective_coordination_number": 4.98, "oxygen_bond_angstrom": 2.255, "share_of_its_oxygens_on_Si": 0.45, "share_of_its_oxygens_on_Hf": 0.5}, "Ge": {"effective_coordination_number": 3.94, "oxygen_bond_angstrom": 1.764, "share_of_its_oxygens_on_Si": 0.13, "share_of_its_oxygens_on_Hf": 0.6}}, "Si_O_Si_bridges": 42, "oxygens_on_one_Si": 12, "O_O_bonds": 0}, "HSE06_on_that_structure": {"vacuum_step_hafnia_less_silica_eV": -1.805, "slab_gap_eV": 5.393}, "structure_from_the_learned_potentials": {"cell_angstrom": [10.5, 10.5, 29.0], "elements": "O Si Si O O Si Si O O Si O O Si O O O O O Si O O O O O O O O O Si O O Si O O O Si Si O O O Si O O O Si O O Si O O Si Si Si O Si O O O O Si O O Si Si Si O Si Si O O O O Hf Hf O Hf Hf O O O Hf Hf O O O O O O O O O O Hf O O O Hf Hf Hf O O O O O O Hf O Hf O O O O O O O O O Hf Hf Hf O O O Hf O O O Hf O O Hf Hf Hf O O Hf O O Hf O O Hf O Hf O O O O Ge O O O O O O O O O Ge Dy O Dy Dy Ge Ge Dy", "tags": "1000101111101001001100001010101011101111000010000101110001101010001001101211121122121222121222211212211122211212112222212111111212112122221111221111111111111111111111", "positions_angstrom": [[10.103, 0.008, 9.905], [2.773, 7.508, 5.988], [5.548, 6.995, 6.792], [3.584, 1.217, 7.734], [2.331, 1.582, 10.211], [3.217, 6.475, 8.499], [10.479, 4.998, 10.453], [5.272, 8.057, 10.917], [4.059, 10.232, 10.005], [4.121, 9.114, 11.211], [8.55, 2.479, 8.99], [2.497, 7.604, 7.588], [1.91, 2.837, 11.125], [8.548, 8.969, 5.83], [0.393, 4.509, 6.567], [2.666, 8.476, 11.532], [6.854, 7.806, 7.304], [10.115, 5.268, 8.93], [3.675, 1.175, 9.367], [2.79, 9.518, 14.532], [9.142, 8.653, 8.401], [6.147, 5.694, 6.031], [2.276, 0.732, 5.601], [8.913, 0.657, 7.368], [0.889, 3.686, 10.26], [10.33, 0.14, 5.223], [1.448, 2.609, 12.666], [8.212, 4.478, 7.274], [8.382, 0.116, 14.738], [4.796, 1.503, 5.451], [9.144, 4.33, 11.133], [2.027, 4.667, 6.521], [2.983, 6.412, 10.097], [8.355, 9.567, 11.828], [4.73, 2.327, 9.737], [0.05, 9.358, 8.821], [5.579, 3.668, 9.524], [8.706, 3.801, 15.161], [5.318, 8.23, 14.696], [5.075, 0.286, 15.18], [6.69, 4.342, 6.732], [7.545, 0.778, 5.107], [4.416, 7.71, 5.836], [2.776, 3.269, 6.111], [8.742, 0.19, 10.807], [5.593, 3.934, 7.874], [2.401, 5.958, 5.553], [9.656, 5.201, 7.383], [9.346, 6.672, 6.772], [8.844, 1.732, 11.46], [8.824, 0.057, 5.836], [3.818, 5.441, 11.129], [1.169, 7.844, 11.24], [0.858, 8.286, 9.713], [1.202, 10.078, 5.928], [2.55, 5.073, 8.009], [4.798, 6.534, 8.153], [0.642, 6.234, 11.276], [5.073, 5.017, 10.231], [6.364, 1.635, 5.864], [6.84, 3.388, 10.497], [6.475, 1.238, 7.446], [8.389, 3.008, 10.531], [3.366, 1.736, 6.218], [7.773, 1.135, 8.43], [0.888, 9.844, 7.519], [4.403, 9.528, 14.324], [8.456, 7.984, 7.096], [6.737, 3.186, 5.619], [3.891, 5.857, 12.657], [7.482, 0.24, 9.718], [1.851, 8.677, 5.335], [4.54, 3.239, 19.828], [4.562, 2.127, 23.467], [9.904, 0.323, 14.11], [9.88, 0.324, 17.719], [0.893, 8.352, 19.769], [2.811, 0.978, 23.891], [4.903, 2.856, 13.86], [9.853, 9.797, 20.261], [2.809, 10.044, 22.364], [6.315, 10.042, 22.362], [0.743, 1.553, 18.833], [4.562, 3.38, 21.885], [7.402, 1.216, 13.948], [6.314, 8.67, 23.832], [9.812, 8.669, 23.843], [8.073, 8.632, 21.88], [4.484, 9.995, 18.233], [2.81, 6.231, 23.892], [6.308, 9.736, 20.194], [4.562, 0.655, 22.076], [9.81, 4.789, 22.368], [8.062, 5.907, 22.072], [6.313, 0.978, 23.89], [2.892, 9.776, 20.275], [7.967, 3.182, 19.708], [4.562, 7.377, 23.464], [2.738, 5.9, 18.518], [1.054, 8.631, 21.88], [8.064, 3.382, 21.883], [9.745, 7.258, 19.723], [0.828, 7.26, 14.963], [0.246, 1.778, 16.328], [1.061, 0.658, 22.075], [2.809, 4.79, 22.37], [4.561, 5.904, 22.077], [1.12, 3.212, 19.797], [6.084, 2.106, 19.408], [6.314, 3.419, 23.838], [2.714, 4.617, 20.221], [8.064, 0.658, 22.072], [8.332, 0.641, 16.27], [6.276, 4.594, 20.186], [1.061, 3.38, 21.888], [2.808, 8.67, 23.832], [6.312, 6.229, 23.891], [8.064, 2.125, 23.466], [6.312, 4.791, 22.367], [6.033, 5.703, 18.36], [4.563, 8.63, 21.88], [6.422, 5.524, 16.264], [2.691, 7.286, 19.924], [7.166, 7.3, 15.286], [6.329, 2.561, 16.27], [3.003, 1.786, 17.056], [9.798, 4.035, 20.14], [8.063, 7.377, 23.463], [1.11, 6.976, 17.791], [9.808, 3.417, 23.842], [8.193, 8.475, 19.811], [2.671, 0.472, 18.599], [1.058, 7.378, 23.465], [6.521, 7.29, 19.438], [9.809, 6.226, 23.892], [9.812, 10.039, 22.366], [9.812, 0.974, 23.893], [1.06, 5.906, 22.076], [4.603, 8.564, 19.667], [8.547, 1.602, 18.727], [4.413, 7.018, 18.103], [0.847, 9.135, 14.284], [2.812, 3.42, 23.843], [1.061, 2.124, 23.47], [7.674, 4.292, 18.014], [8.828, 6.926, 16.471], [7.415, 6.643, 13.584], [1.641, 3.664, 15.17], [1.647, 2.808, 16.699], [3.133, 3.912, 11.367], [1.533, 4.096, 17.955], [1.156, 9.678, 18.255], [8.243, 9.493, 18.132], [10.367, 9.262, 16.189], [4.682, 9.783, 12.683], [0.388, 8.528, 12.471], [4.393, 4.499, 18.255], [2.98, 2.026, 19.898], [7.432, 3.992, 16.26], [10.257, 2.552, 14.251], [7.826, 9.12, 14.58], [6.612, 0.499, 17.991], [6.752, 8.351, 12.437], [5.898, 1.769, 14.701], [10.482, 7.471, 16.483], [3.186, 4.02, 13.635]]}, "structure_after_r2SCAN": {"cell_angstrom": [10.5, 10.5, 29.0], "elements": "O Si Si O O Si Si O O Si O O Si O O O O O Si O O O O O O O O O Si O O Si O O O Si Si O O O Si O O O Si O O Si O O Si Si Si O Si O O O O Si O O Si Si Si O Si Si O O O O Hf Hf O Hf Hf O O O Hf Hf O O O O O O O O O O Hf O O O Hf Hf Hf O O O O O O Hf O Hf O O O O O O O O O Hf Hf Hf O O O Hf O O O Hf O O Hf Hf Hf O O Hf O O Hf O O Hf O Hf O O O O Ge O O O O O O O O O Ge Dy O Dy Dy Ge Ge Dy", "tags": "1000101111101001001100001010101011101111000010000101110001101010001001101211121122121222121222211212211122211212112222212111111212112122221111221111111111111111111111", "positions_angstrom": [[10.11, 0.009, 9.903], [2.773, 7.508, 5.988], [5.548, 6.995, 6.792], [3.584, 1.217, 7.734], [2.282, 1.511, 10.1], [3.217, 6.475, 8.499], [10.441, 4.934, 10.439], [5.228, 7.988, 10.82], [4.048, 10.2, 10.02], [4.102, 9.043, 11.188], [8.533, 2.475, 9.007], [2.497, 7.604, 7.588], [1.823, 2.732, 11.026], [8.548, 8.969, 5.83], [0.393, 4.509, 6.567], [2.642, 8.43, 11.53], [6.854, 7.806, 7.304], [10.115, 5.268, 8.93], [3.677, 1.129, 9.352], [2.734, 9.331, 14.488], [9.142, 8.653, 8.401], [6.147, 5.694, 6.031], [2.276, 0.732, 5.601], [8.913, 0.657, 7.368], [0.751, 3.56, 10.211], [10.33, 0.14, 5.223], [1.398, 2.436, 12.558], [8.212, 4.478, 7.274], [8.273, -0.135, 14.555], [4.796, 1.503, 5.451], [9.095, 4.323, 11.139], [2.027, 4.667, 6.521], [2.952, 6.395, 10.094], [8.366, 9.494, 11.763], [4.723, 2.28, 9.743], [0.05, 9.358, 8.821], [5.549, 3.634, 9.519], [8.587, 3.573, 14.967], [5.205, 7.972, 14.676], [5.064, 0.026, 15.186], [6.69, 4.342, 6.732], [7.545, 0.778, 5.107], [4.416, 7.71, 5.836], [2.776, 3.269, 6.111], [8.737, 0.164, 10.794], [5.593, 3.934, 7.874], [2.401, 5.958, 5.553], [9.656, 5.201, 7.383], [9.346, 6.672, 6.772], [8.829, 1.708, 11.475], [8.824, 0.057, 5.836], [3.731, 5.358, 11.11], [1.172, 7.759, 11.185], [0.855, 8.255, 9.679], [1.202, 10.078, 5.928], [2.55, 5.073, 8.009], [4.798, 6.534, 8.153], [0.658, 6.145, 11.24], [5.001, 4.964, 10.224], [6.364, 1.635, 5.864], [6.806, 3.371, 10.505], [6.475, 1.238, 7.446], [8.353, 2.991, 10.547], [3.366, 1.736, 6.218], [7.773, 1.135, 8.43], [0.888, 9.844, 7.519], [4.348, 9.298, 14.304], [8.456, 7.984, 7.096], [6.737, 3.186, 5.619], [3.777, 5.704, 12.654], [7.478, 0.236, 9.712], [1.851, 8.677, 5.335], [4.345, 2.926, 19.628], [4.368, 1.773, 23.278], [9.808, 0.105, 13.979], [9.686, 0.03, 17.554], [0.703, 8.027, 19.574], [2.616, 0.624, 23.702], [4.738, 2.517, 13.686], [9.659, 9.479, 20.061], [2.614, 9.69, 22.174], [6.12, 9.689, 22.173], [0.552, 1.244, 18.657], [4.367, 3.026, 21.696], [7.28, 0.947, 13.756], [6.119, 8.316, 23.643], [9.617, 8.315, 23.654], [7.878, 8.278, 21.691], [4.3, 9.68, 18.058], [2.615, 5.877, 23.703], [6.118, 9.406, 20.016], [4.367, 0.301, 21.887], [9.615, 4.435, 22.179], [7.867, 5.554, 21.883], [6.118, 0.624, 23.701], [2.696, 9.442, 20.087], [7.771, 2.864, 19.516], [4.367, 7.023, 23.274], [2.56, 5.59, 18.348], [0.859, 8.277, 21.691], [7.869, 3.028, 21.694], [9.547, 6.952, 19.514], [0.767, 7.043, 14.792], [0.072, 1.512, 16.154], [0.866, 0.305, 21.885], [2.614, 4.437, 22.181], [4.366, 5.551, 21.888], [0.931, 2.895, 19.614], [5.876, 1.8, 19.166], [6.118, 3.065, 23.649], [2.534, 4.287, 20.041], [7.869, 0.304, 21.882], [8.175, 0.373, 16.088], [6.077, 4.27, 19.994], [0.866, 3.026, 21.698], [2.613, 8.317, 23.642], [6.117, 5.876, 23.701], [7.869, 1.771, 23.276], [6.117, 4.438, 22.178], [5.851, 5.387, 18.175], [4.368, 8.276, 21.691], [6.296, 5.267, 16.084], [2.489, 6.951, 19.76], [7.046, 7.027, 15.088], [6.224, 2.331, 16.086], [2.818, 1.472, 16.883], [9.604, 3.698, 19.965], [7.868, 7.023, 23.274], [0.952, 6.678, 17.606], [9.613, 3.063, 23.652], [7.996, 8.176, 19.608], [2.488, 0.151, 18.423], [0.864, 7.024, 23.275], [6.35, 6.97, 19.241], [9.614, 5.872, 23.703], [9.617, 9.685, 22.176], [9.617, 0.62, 23.704], [0.864, 5.552, 21.887], [4.426, 8.252, 19.474], [8.342, 1.286, 18.553], [4.23, 6.71, 17.95], [0.788, 8.948, 14.206], [2.617, 3.066, 23.654], [0.866, 1.77, 23.28], [7.532, 4.01, 17.839], [8.715, 6.617, 16.239], [7.278, 6.423, 13.364], [1.512, 3.408, 15.028], [1.479, 2.518, 16.535], [3.009, 3.842, 11.268], [1.346, 3.795, 17.79], [0.972, 9.369, 18.077], [8.029, 9.197, 17.924], [10.194, 8.975, 16.029], [4.686, 9.624, 12.686], [0.335, 8.421, 12.388], [4.206, 4.188, 18.052], [2.793, 1.704, 19.714], [7.324, 3.751, 16.079], [10.134, 2.332, 14.06], [7.718, 8.864, 14.392], [6.405, 0.213, 17.72], [6.77, 8.216, 12.28], [5.8, 1.507, 14.543], [10.353, 7.178, 16.285], [3.094, 3.805, 13.548]]}, "notes_on_the_results": {"known_limit": "Where our DFT code holds a lanthanide's 4f shell in the core, it uses pslibrary's PAW files with an added f projector. That projector was set by agreement with VASP, so a repeat in VASP isn't wholly independent. "}, "run_times": ["melt and quench of 2 cells with the learned potential PET-MAD, 64 runs (166 atoms): 1,964 to 5,375 s each on 4 vCPUs (AMD EPYC, Intel Xeon).", "r²SCAN relaxation in our DFT code, 128 runs (166 atoms): 105 to 1,311 s each on 16 vCPUs (AMD EPYC, Intel Xeon).", "HSE06 single point in our DFT code, 4 runs (166 atoms): 472 to 553 s each on 16 vCPUs (AMD EPYC)."]}